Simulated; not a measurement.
{"formula": "LiLaPu2N4", "space_group": "Cmcm", "property": "band gap", "method": {"name": "HSE06, without phonons or spin–orbit coupling", "program": "dft", "known_error": "We have no test on such magnets, and in our tests on four magnetic dioxides of actinides HSE06 missed the measured gap by 0.3 eV on average."}, "notes": ["HSE06 with spin–orbit coupling isn't set up here for magnets.", "Spin–orbit coupling, which is left out, splits a partly filled f shell, and may change this gap markedly.", "Coordinates of k are in the reciprocal axes of the conventional cell.", "The remaining notes are on the crystal's structure and ground state.", "A partly filled 5f shell has several states in r²SCAN, and a calculation can end in one that is up to 0.1 eV per atom above the lowest, with another gap and another ranking of the magnetic orders. In our tests, r²SCAN's volumes for metals with moments on plutonium ran from 6% too small to 10% too large.", "The ground state's moments on plutonium are the spins alone, without the orbital moments that spin–orbit coupling brings. The real moments on plutonium, and their order, may be quite different, and in many such metals they vanish.", "DFT can miss strong correlation in the 5f bands of plutonium, so the real states at the Fermi level may be quite different.", "r²SCAN can give a metal moments that are too large, or that the real one lacks, and can choose the wrong order."], "caution": "The crystal's structure or ground state is in some doubt; see the notes after the results.", "structure": {"cell": {"a": 3.523, "b": 11.356, "c": 11.372}, "sites": [["Li", "4c", 0, 0.1657, 0.25], ["La", "4c", 0, 0.8964, 0.25], ["Pu", "8f", 0, 0.3685, 0.5577], ["N", "4a", 0, 0, 0], ["N", "4c", 0, 0.5612, 0.25], ["N", "8f", 0, 0.266, 0.1106]], "relaxed_in": "r²SCAN", "starting_structure": "a calculated one from the Alexandria database"}, "values": {"band_gap_eV": 0.29, "gap_type": "direct", "valence_top_at": "zone-boundary point k = (0, 1, 0)", "conduction_bottom_at": "zone-boundary point k = (0, 1, 0)", "least_direct_gap_eV": 0.29, "band_gap_with_spin_orbit_eV": null}, "ground_state": {"method": "r²SCAN", "program": "dft", "energy_above_hull_meV_per_atom": 0, "band_gap_eV": 0.0, "band_gap_with_spin_orbit_eV": 0.0, "magnetic_order": "antiferromagnetic"}, "notes_on_the_results": {"notes": ["The remaining notes are on the crystal's structure and ground state.", "The ground state's bands, in r²SCAN, touch or overlap only slightly, and that functional can close a real gap.", "Spin–orbit coupling takes the ground state's density of states at the Fermi level from 0.04 to 0.15 per eV per atom."]}, "run_times": {"this_property": ["HSE06 single point with band energies, unfinished (16 atoms, 96 k-points, bands at 9 k-points, spin-polarised): 5.0 h on 16 vCPUs (Intel Xeon).", "PBEsol+U single point, 2 runs (16 atoms, 15 k-points, spin-polarised): 29 to 53 s each on 4 vCPUs (Intel Xeon).", "PBEsol+U search for the lowest filling of the orbitals (16 atoms, 15 k-points, spin-polarised, light settings): 1.9 min on 4 vCPUs (Intel Xeon).", "HSE06 single point with band energies, 2 runs (16 atoms, 96 k-points, spin-polarised): 5.6 h (bands at 9 k-points) and 6.1 h (bands at 8 k-points) on 32 vCPUs (Intel Xeon).", "Together these used 455 vCPU-hours."]}}